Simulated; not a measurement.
{"subject": "Diffusion of Al in place of Si, with one Si vacancy, along the Σ3 (112)[1-10] symmetric tilt boundary of CoSi2 (fluorite)", "series": ["Vacancies, alone or with a guest, diffusing along the Σ3 (112)[1-10] symmetric tilt boundary of CoSi2 (fluorite), in which the moving element changes", "Diffusion of Al in place of Si, with one Si vacancy, along grain boundaries of CoSi2 (fluorite), in which the boundary changes"], "method": "Plane-wave PAW r²SCAN, at a cutoff of 510 eV, with no spin–orbit coupling, zero-point energy, tunnelling or entropy. The periodic cell has 198 sites and one defect, 9.2 Å from its images. Its size is fixed, as are the atoms at its second boundary, 12.1 Å away. The perfect crystal's cell has 96 sites, and meshes that are about as dense. A learned potential proposed the defect's forms and the hops between them, some of several atoms at once, within about 4.5 Å of the boundary. An optimiser of ours then relaxed on r²SCAN's forces the forms that might be lowest, and the forms and saddles of the lowest routes, aiming at 0.03 eV/Å, on 4 k-points and with a Gaussian smearing of 0.25 eV. Those runs had no spin. It passed by those of the host's hops that the potential, corrected by the case's DFT results, put about 0.3 eV or more under their route's top. For some lesser hop it found only a path that stays under the route's top, and no saddle. Hops in which atoms pass from site to site in a ring round the cell, or that take an antisite about half its width from the rest of the defect, were left out. Each relaxed hop was traced from end to end, in steps that move no atom by more than about 1 Å, so a short one may have no points but its ends and its top. No frequencies were calculated. Each energy is a single point on 24 k-points, with a search for lower electronic states, extrapolated from a smearing of 0.15 eV. There the program solves a few k-points and interpolates to the rest, and the search's trials take a coarser mesh. The other methods are such single points on r²SCAN's deciding structures, on 24 k-points, scaled to their own volume of CoSi2: PBEsol (390 eV, lengths × 0.9993) and RPBE (390 eV, lengths × 1.0144). Lengths, charges and moments are r²SCAN's. A route is a chain of hops that carries Al on without end, at least partly along the named direction, and its migration barrier is its highest point over that defect's lowest form. A guest and its vacancy or extra atom travel together, within about half the cell's width, so routes on which they part are left out. The perfect crystal's search was also given the hops of a route that a separate search of ours had found. Of the host's atoms only Si was sent from site to site, so forms and routes with antisites weren't sought, though any that turned up count. They could raise or lower the barrier. Each migration barrier counts from the lowest state in its own cell, so where the boundary binds the mover it can have a higher one than the crystal and still carry more.", "known_errors": "In random cases without a gap, a second search, twice as hard and on another potential, changed the easiest direction's value by 0.03 eV on average (2% of the mean value), and by over 0.1 eV in 4 of 32, and the other direction's by 0.02 eV on average (1% of the mean value), and by over 0.1 eV in 3 of 32. In tests, mostly of metals' grain boundaries, a new search in a cell of about twice the area changed the easiest direction's value by 0.15 eV on average (8% of the mean value), and by over 0.1 eV in 7 of 12, and the other direction's by 0.13 eV on average (6% of the mean value), and by over 0.1 eV in 3 of 11. One ordered boundary or interface at 0 K isn't a real one, which is more disordered and has many routes. ", "lab_check": "Too few measurements could be compared to pass or fail our migration barriers in conducting compounds. The mean error of r²SCAN was 1.56 eV for 3 loosely measured activation energies of guests in films of TiN (205% of their size, with all of ours too high). Such measurements disagree widely, and a film may have open gaps between its grains.", "clean_boundary": {"method": "r²SCAN", "crystal": "fluorite", "sigma": 3, "disorientation_deg": 60.0, "energy_J_m2": 0.712, "excess_volume_A": 0.14, "roomiest_hole_radius_A": 2.33, "roomiest_hole_radius_in_the_bulk_A": 2.3, "repeat_in_coincidence_cells": 1, "found_by": "A search of 869 trials on interatomic potentials, ranked by the learned PET-MAD, varied the grains' slide, the boundary's number of atoms and its repeat, at the crystal's composition. r²SCAN relaxed the lowest candidates, and this is the lowest of those that ended soundly, or the simplest that ties with it."}, "doubts": ["Some of these results are doubtful; see the notes after them."], "in_the_perfect_crystal": [{"defect": "Al in place of Si, with one Si vacancy", "searched": {"PET-MAD": {"starts": 109, "forms": 20, "paths": 55}, "r²SCAN": {"forms": 8, "paths": 6, "further_tops_looked_at": 2}}, "forms": [{"form": "A", "Al": {"neighbours_A": {"Co": [2.38, 2.38, 2.39, 2.45], "Si": [2.61, 2.61, 2.62, 2.69, 2.7, 2.7]}, "next_atom_beyond_those_A": 3.68, "Voronoi_volume_A3": 14.1, "from_the_nearest_Si_site_A": 0.1, "Bader_charge_e": 2.21}, "emptiest_Si_site_before_it_was_emptied": {"neighbours_A": {"Co": [2.3, 2.3, 2.3, 2.3], "Si": [2.66, 2.66, 2.66, 2.66, 2.66, 2.66]}, "next_atom_beyond_those_A": 3.76, "Voronoi_volume_A3": 13.5}, "nearest_atom_to_that_site_now_A": 2.05, "Al_to_that_A": 4.5, "over_the_lowest_form_eV": {"r²SCAN": 0.0}}, {"form": "B", "Al": {"neighbours_A": {"Co": [2.36, 2.36, 2.36, 2.37], "Si": [2.65, 2.65, 2.65, 2.65, 2.66]}, "next_atom_beyond_those_A": 3.71, "Voronoi_volume_A3": 14.7, "from_the_nearest_Si_site_A": 0.0, "Bader_charge_e": 2.09}, "emptiest_Si_site_before_it_was_emptied": {"neighbours_A": {"Co": [2.3, 2.3, 2.3, 2.3], "Si": [2.66, 2.66, 2.66, 2.66, 2.66, 2.66]}, "next_atom_beyond_those_A": 3.76, "Voronoi_volume_A3": 13.5}, "nearest_atom_to_that_site_now_A": 2.15, "Al_to_that_A": 2.66, "over_the_lowest_form_eV": {"r²SCAN": 0.29}}, {"form": "C", "Al": {"neighbours_A": {"Co": [2.37, 2.37, 2.37], "Si": [2.6, 2.61, 2.64, 2.7, 2.71, 2.72]}, "next_atom_beyond_those_A": 3.65, "Voronoi_volume_A3": 15.3, "from_the_nearest_Si_site_A": 0.1, "Bader_charge_e": 2.09}, "emptiest_Si_site_before_it_was_emptied": {"neighbours_A": {"Co": [2.3, 2.3, 2.3, 2.3], "Si": [2.66, 2.66, 2.66, 2.66, 2.66, 2.66]}, "next_atom_beyond_those_A": 3.76, "Voronoi_volume_A3": 13.5}, "nearest_atom_to_that_site_now_A": 2.11, "Al_to_that_A": 4.5, "host_atoms_well_off_their_sites": 1, "over_the_lowest_form_eV": {"r²SCAN": 0.63}}], "main_hops": [{"hop": 1, "between_forms": ["B", "B"], "atoms_that_move_A": [["Al", 2.66]], "Al_at_the_top": {"neighbours_A": {"Co": [2.18, 2.18]}, "next_atom_beyond_those_A": 2.99, "Voronoi_volume_A3": 16.8, "Bader_charge_e": 1.84}, "top_over_its_two_ends_eV": {"r²SCAN": [1.14, 1.14]}, "top_over_the_lowest_form_eV": {"r²SCAN": 1.43}}, {"hop": 2, "between_forms": ["B", "one that isn't listed"], "atoms_that_move_A": [["Co", 2.51]], "Co_at_the_top": {"neighbours_A": {"Si": [2.15, 2.16, 2.2]}, "next_atom_beyond_those_A": 2.69, "Voronoi_volume_A3": 14.3, "Bader_charge_e": -0.57, "moment_muB": 1.14}, "top_over_the_lowest_form_eV": {"r²SCAN": 1.73}}, {"hop": 3, "between_forms": ["A", "C"], "atoms_that_move_A": [["Co", 2.51]], "Co_at_the_top": {"neighbours_A": {"Si": [2.16, 2.16, 2.19]}, "next_atom_beyond_those_A": 2.72, "Voronoi_volume_A3": 14.9, "Bader_charge_e": -0.42, "moment_muB": 1.16}, "top_over_its_two_ends_eV": {"r²SCAN": [1.78, 1.15]}, "top_over_the_lowest_form_eV": {"r²SCAN": 1.78}}], "lowest_route_in_any_direction": {"hops_in_a_repeat": 26, "repeat_A": 3.76, "highest_hop": 3, "migration_barrier_eV": {"r²SCAN": 1.78, "PBEsol": 1.73, "RPBE": 1.63}}}], "at_the_boundary": [{"defect": "Al in place of Si, with one Si vacancy", "searched": {"PET-MAD": {"starts": 679, "forms": 318, "paths": 728}, "r²SCAN": {"forms": 28, "paths": 17, "further_tops_looked_at": 24}}, "forms": [{"form": "A", "Al": {"height_A": 1.17, "neighbours_A": {"Co": [2.34, 2.48, 2.48, 2.57, 2.76], "Si": [2.49, 2.56, 2.58, 2.61, 2.62, 2.74]}, "next_atom_beyond_those_A": 3.71, "Voronoi_volume_A3": 13.6, "from_the_nearest_Si_site_A": 0.12, "Bader_charge_e": 2.21}, "emptiest_Si_site_before_it_was_emptied": {"height_A": 1.17, "neighbours_A": {"Co": [2.22, 2.31, 2.34, 2.34], "Si": [2.52, 2.56, 2.56, 2.6]}, "next_atom_beyond_those_A": 3.01, "Voronoi_volume_A3": 13.7}, "nearest_atom_to_that_site_now_A": 2.02, "Al_to_that_A": 4.43, "over_the_lowest_form_eV": {"r²SCAN": 0.0}}, {"form": "B", "Al": {"height_A": 1.11, "neighbours_A": {"Co": [2.39, 2.43, 2.44, 2.5, 2.66], "Si": [2.56, 2.56, 2.62, 2.62, 2.77]}, "next_atom_beyond_those_A": 3.74, "Voronoi_volume_A3": 14.3, "from_the_nearest_Si_site_A": 0.17, "Bader_charge_e": 2.09}, "emptiest_Si_site_before_it_was_emptied": {"height_A": 1.17, "neighbours_A": {"Co": [2.22, 2.31, 2.34, 2.34], "Si": [2.52, 2.56, 2.56, 2.6]}, "next_atom_beyond_those_A": 3.01, "Voronoi_volume_A3": 13.7}, "nearest_atom_to_that_site_now_A": 1.99, "Al_to_that_A": 2.34, "over_the_lowest_form_eV": {"r²SCAN": 0.33}}, {"form": "C", "Al": {"height_A": 1.19, "neighbours_A": {"Co": [2.37, 2.44, 2.48, 2.63, 2.66], "Si": [2.48, 2.58, 2.59, 2.7, 2.72]}, "next_atom_beyond_those_A": 3.61, "Voronoi_volume_A3": 14.8, "from_the_nearest_Si_site_A": 0.17, "Bader_charge_e": 2.11}, "emptiest_Si_site_before_it_was_emptied": {"height_A": 0.15, "neighbours_A": {"Co": [2.31, 2.31, 2.36, 2.36, 2.39], "Si": [2.6, 2.6, 2.62, 2.77]}, "next_atom_beyond_those_A": 3.01, "Voronoi_volume_A3": 13.2}, "nearest_atom_to_that_site_now_A": 2.12, "Al_to_that_A": 2.44, "over_the_lowest_form_eV": {"r²SCAN": 0.38}}, {"form": "D", "Al": {"height_A": 0.16, "neighbours_A": {"Co": [2.37, 2.41, 2.42, 2.49, 2.53], "Si": [2.55, 2.57, 2.57, 2.79, 2.96, 3.02]}, "next_atom_beyond_those_A": 3.39, "Voronoi_volume_A3": 13.8, "from_the_nearest_Si_site_A": 0.06, "Bader_charge_e": 2.11}, "emptiest_Si_site_before_it_was_emptied": {"height_A": 0.15, "neighbours_A": {"Co": [2.31, 2.31, 2.36, 2.36, 2.39], "Si": [2.6, 2.6, 2.62, 2.77]}, "next_atom_beyond_those_A": 3.01, "Voronoi_volume_A3": 13.2}, "nearest_atom_to_that_site_now_A": 2.05, "Al_to_that_A": 3.79, "over_the_lowest_form_eV": {"r²SCAN": 0.47}}, {"form": "E", "Al": {"height_A": 1.25, "neighbours_A": {"Co": [2.33, 2.49, 2.5, 2.51, 2.86], "Si": [2.5, 2.55, 2.63, 2.64, 2.68]}, "next_atom_beyond_those_A": 3.67, "Voronoi_volume_A3": 14.7, "from_the_nearest_Si_site_A": 0.08, "Bader_charge_e": 2.06}, "emptiest_Si_site_before_it_was_emptied": {"height_A": 2.43, "neighbours_A": {"Co": [2.28, 2.28, 2.29, 2.32], "Si": [2.6, 2.6, 2.62, 2.62, 2.62]}, "next_atom_beyond_those_A": 3.14, "Voronoi_volume_A3": 13.5}, "nearest_atom_to_that_site_now_A": 2.13, "Al_to_that_A": 2.59, "over_the_lowest_form_eV": {"r²SCAN": 0.68}}, {"form": "F", "Al": {"height_A": 2.18, "neighbours_A": {"Co": [2.39, 2.41, 2.42, 2.46], "Si": [2.59, 2.65, 2.75, 2.77, 2.82]}, "next_atom_beyond_those_A": 3.27, "Voronoi_volume_A3": 15.9, "from_the_nearest_Si_site_A": 0.27, "Bader_charge_e": 2.06}, "emptiest_Si_site_before_it_was_emptied": {"height_A": 1.28, "neighbours_A": {"Co": [2.26, 2.37, 2.41, 2.41, 3.0], "Si": [2.52, 2.6, 2.6, 2.6, 2.6, 2.71]}, "next_atom_beyond_those_A": 3.62, "Voronoi_volume_A3": 13.2}, "nearest_atom_to_that_site_now_A": 2.29, "Al_to_that_A": 2.4, "over_the_lowest_form_eV": {"r²SCAN": 0.71}}, {"form": "G", "Al": {"height_A": 0.06, "neighbours_A": {"Co": [2.32, 2.42, 2.51], "Si": [2.51, 2.64, 2.67, 2.82, 2.88]}, "next_atom_beyond_those_A": 3.49, "Voronoi_volume_A3": 17.5, "from_the_nearest_Si_site_A": 0.19, "Bader_charge_e": 1.95}, "emptiest_Si_site_before_it_was_emptied": {"height_A": 0.97, "neighbours_A": {"Co": [2.28, 2.29, 2.29, 2.73], "Si": [2.42, 2.7, 2.72, 2.72, 2.76, 2.76]}, "next_atom_beyond_those_A": 3.43, "Voronoi_volume_A3": 14.1}, "nearest_atom_to_that_site_now_A": 1.92, "Al_to_that_A": 2.9, "over_the_lowest_form_eV": {"r²SCAN": 0.76}}, {"form": "H", "Al": {"height_A": 0.93, "neighbours_A": {"Co": [2.4, 2.41, 2.45, 2.65], "Si": [2.5, 2.66, 2.68, 2.73, 2.84]}, "next_atom_beyond_those_A": 3.19, "Voronoi_volume_A3": 15.8, "from_the_nearest_Si_site_A": 0.1, "Bader_charge_e": 2.03}, "emptiest_Si_site_before_it_was_emptied": {"height_A": 0.0, "neighbours_A": {"Co": [2.22, 2.25, 2.4], "Si": [2.5, 2.6, 2.6, 2.76, 2.76]}, "next_atom_beyond_those_A": 3.14, "Voronoi_volume_A3": 15.8}, "nearest_atom_to_that_site_now_A": 2.39, "Al_to_that_A": 2.78, "over_the_lowest_form_eV": {"r²SCAN": 0.96}}, {"form": "I", "Al": {"height_A": 0.21, "neighbours_A": {"Co": [2.37, 2.41, 2.41, 2.42, 2.68], "Si": [2.53, 2.56, 2.57, 2.74]}, "next_atom_beyond_those_A": 3.12, "Voronoi_volume_A3": 14.0, "from_the_nearest_Si_site_A": 0.11, "Bader_charge_e": 2.1}, "emptiest_Si_site_before_it_was_emptied": {"height_A": 0.97, "neighbours_A": {"Co": [2.28, 2.29, 2.29, 2.73], "Si": [2.42, 2.7, 2.72, 2.72, 2.76, 2.76]}, "next_atom_beyond_those_A": 3.43, "Voronoi_volume_A3": 14.1}, "nearest_atom_to_that_site_now_A": 2.11, "Al_to_that_A": 3.37, "host_atoms_well_off_their_sites": 1, "over_the_lowest_form_eV": {"r²SCAN": 1.68}}], "main_hops": [{"hop": 1, "between_forms": ["F", "E"], "atoms_that_move_A": [["Al", 2.38]], "Al_at_the_top": {"height_A": 1.39, "neighbours_A": {"Co": [2.27, 2.27]}, "next_atom_beyond_those_A": 2.54, "Voronoi_volume_A3": 16.3, "Bader_charge_e": 1.94}, "top": "A saddle that converged only to 0.03 eV/Å.", "top_over_its_two_ends_eV": {"r²SCAN": [0.53, 0.56]}, "top_over_the_lowest_form_eV": {"r²SCAN": 1.24}}, {"hop": 2, "between_forms": ["B", "C"], "atoms_that_move_A": [["Si", 3.2]], "Si_at_the_top": {"height_A": 1.13, "neighbours_A": {"Co": [2.16, 2.17, 2.47, 2.79], "Si": [2.46, 2.68, 2.7, 2.8], "Al": [2.52]}, "next_atom_beyond_those_A": 3.3, "Voronoi_volume_A3": 14.1, "Bader_charge_e": 0.26}, "top_over_its_two_ends_eV": {"r²SCAN": [1.36, 1.3]}, "top_over_the_lowest_form_eV": {"r²SCAN": 1.68}}, {"hop": 3, "between_forms": ["H", "G"], "atoms_that_move_A": [["Al", 2.91]], "Al_at_the_top": {"height_A": 0.58, "neighbours_A": {"Co": [2.22, 2.53, 2.74], "Si": [2.36, 2.66, 2.7, 2.76]}, "next_atom_beyond_those_A": 3.13, "Voronoi_volume_A3": 17.0, "Bader_charge_e": 1.8, "moment_muB": -0.0}, "top_over_its_two_ends_eV": {"r²SCAN": [0.99, 1.19]}, "top_over_the_lowest_form_eV": {"r²SCAN": 1.95}}, {"hop": 4, "between_forms": ["one that isn't listed", "one that isn't listed"], "atoms_that_move_A": [["Al", 3.22]], "Al_at_the_top": {"height_A": 0.28, "neighbours_A": {"Co": [2.25, 2.31, 2.39], "Si": [2.39, 2.48, 2.71, 2.78, 2.79]}, "next_atom_beyond_those_A": 3.1, "Voronoi_volume_A3": 15.0, "Bader_charge_e": 2.07}, "top_over_the_lowest_form_eV": {"r²SCAN": 1.96}}, {"hop": 5, "between_forms": ["I", "D"], "atoms_that_move_A": [["Si", 2.24]], "Si_at_the_top": {"height_A": 0.27, "neighbours_A": {"Co": [2.16, 2.24, 2.29], "Si": [2.33, 2.55, 2.7]}, "next_atom_beyond_those_A": 2.8, "Voronoi_volume_A3": 14.2, "Bader_charge_e": 0.44}, "top_over_its_two_ends_eV": {"r²SCAN": [0.32, 1.53]}, "top_over_the_lowest_form_eV": {"r²SCAN": 2.0}}], "lowest_route_along_[1-10]": {"hops_in_a_repeat": 10, "repeat_A": {"[1-10]": 3.76, "[11-1]": 0.0}, "highest_hop": 2, "migration_barrier_eV": {"r²SCAN": 1.68, "PBEsol": 1.61, "RPBE": 1.44}}, "lowest_route_along_[11-1]": {"hops_in_a_repeat": 22, "repeat_A": {"[1-10]": 0.0, "[11-1]": 9.21}, "highest_hop": 5, "migration_barrier_eV": {"r²SCAN": 2.0, "PBEsol": 1.96, "RPBE": 1.84}}}], "result": {"in the perfect crystal": {"migration_barrier_eV": {"r²SCAN": 1.78, "PBEsol": 1.73, "RPBE": 1.63}}, "along [1-10]": {"migration_barrier_eV": {"r²SCAN": 1.68, "PBEsol": 1.61, "RPBE": 1.44}}, "along [11-1]": {"migration_barrier_eV": {"r²SCAN": 2.0, "PBEsol": 1.96, "RPBE": 1.84}}, "segregation_energy_eV_negative_if_bound": {"r²SCAN": -1.35, "PBEsol": -1.33, "RPBE": -1.11}, "easiest_top_over_the_lowest_state_in_the_perfect_crystal_eV": {"r²SCAN": 0.33, "PBEsol": 0.28, "RPBE": 0.33}, "easiest_direction_less_the_perfect_crystal_eV": {"r²SCAN": -0.1, "PBEsol": -0.12, "RPBE": -0.18}, "agreement": "The methods agree on the sign. In r²SCAN, PBEsol and RPBE the migration barrier is lower along the boundary. They span 0.08 eV, or 44% of the largest.", "with_the_segregation_energy_counted": {"about": "That difference plus the segregation energy is the change in the activation energy of the flux that this defect carries, while it's dilute and in equilibrium with the perfect crystal. A strongly bound one soon fills its sites, and then gains less. Another defect may carry more.", "easiest_direction_less_the_perfect_crystal_eV": {"r²SCAN": -1.45, "PBEsol": -1.45, "RPBE": -1.29}, "agreement": "The methods agree on the sign. In r²SCAN, PBEsol and RPBE that flux has a lower activation energy along the boundary. They span 0.16 eV, or 11% of the largest."}, "log10_rates": {"about": "The common logarithm of (kT/h) exp(−E/kT), per second, with that migration barrier as E. The prefactor is assumed, and entropies and correlation are left out, so it may be off by a few powers of ten. It's for a defect that is already there.", "at_100_C": {"easiest direction": {"r²SCAN": -9.8, "PBEsol": -8.9, "RPBE": -6.6, "spread": 3.2}, "perfect crystal": {"r²SCAN": -11.2, "PBEsol": -10.5, "RPBE": -9.1, "spread": 2.1}}, "at_400_C": {"easiest direction": {"r²SCAN": 0.6, "PBEsol": 1.1, "RPBE": 2.4, "spread": 1.8}, "perfect crystal": {"r²SCAN": -0.2, "PBEsol": 0.2, "RPBE": 0.9, "spread": 1.1}}}}, "structures": {"of": "Al in place of Si, with one Si vacancy, at the boundary, relaxed in r²SCAN", "cell_A": [[11.276, 0.0, 0.0], [0.0, 9.2068, 0.0], [0.0, 0.0, 24.1439]], "boundary_at_z_A": 12.07, "symbols": "Co Co Co Co Co Co Co Co Co Si Si Si Si Si Si Si Si Si Si Si Si Si Si Si Si Si Si Co Co Co Co Co Co Co Co Co Co Co Co Co Co Co Co Co Co Co Co Co Co Co Co Co Co Co Co Co Co Co Co Co Co Co Co Co Co Co Co Co Co Co Co Co Co Co Co Co Co Co Co Co Co Co Co Co Si Si Si Si Si Si Si Si Si Si Si Si Si Si Si Si Si Si Si Si Si Si Si Si Si Si Si Si Si Si Si Si Si Si Si Si Si Si Si Si Si Si Si Si Si Si Si Si Si Si Si Si Si Si Si Si Si Si Si Si Si Si Si Si Si Si Si Si Si Si Si Si Si Si Si Si Si Si Si Si Si Si Si Si Si Si Si Si Si Si Si Si Si Si Si Si Si Si Si Si Si Si Si Si Si Si Si Si Si Si Si Si Al", "lowest_form_A": [[0.94, 4.94, 1.14], [0.94, 4.34, 22.95], [2.82, 7.7, 24.0], [4.7, 4.94, 1.14], [4.7, 4.34, 22.95], [6.58, 7.7, 24.0], [8.46, 4.94, 1.14], [8.46, 4.34, 22.95], [10.34, 7.7, 24.0], [0.94, 2.66, 0.97], [0.94, 7.25, 1.17], [0.94, 2.05, 22.77], [0.94, 6.71, 22.86], [2.82, 5.31, 23.99], [2.82, 0.88, 24.14], [4.7, 2.66, 0.97], [4.7, 7.25, 1.17], [4.7, 2.05, 22.77], [4.7, 6.71, 22.86], [6.58, 5.31, 23.99], [6.58, 0.88, 24.14], [8.46, 2.66, 0.97], [8.46, 7.25, 1.17], [8.46, 2.05, 22.77], [8.46, 6.71, 22.86], [10.34, 5.31, 23.99], [10.34, 0.88, 24.14], [2.82, 1.85, 2.01], [0.94, 8.05, 3.25], [2.82, 4.93, 4.36], [0.94, 1.88, 5.39], [2.82, 8.01, 6.51], [0.94, 4.94, 7.61], [2.83, 1.85, 8.66], [0.93, 8.02, 9.8], [2.84, 5.0, 10.89], [0.87, 1.66, 12.1], [2.81, 4.12, 13.16], [0.94, 7.34, 14.02], [2.81, 1.09, 15.36], [0.94, 4.24, 16.39], [2.82, 7.31, 17.4], [0.94, 1.18, 18.61], [2.82, 4.24, 19.66], [0.94, 7.32, 20.68], [2.82, 1.17, 21.91], [6.58, 1.85, 2.01], [4.7, 8.05, 3.25], [6.58, 4.94, 4.35], [4.7, 1.88, 5.38], [6.58, 8.02, 6.51], [4.7, 4.94, 7.61], [6.58, 1.89, 8.69], [4.71, 8.02, 9.79], [6.58, 4.93, 10.89], [4.91, 1.61, 12.15], [6.58, 3.98, 13.19], [4.71, 7.29, 14.02], [6.57, 1.24, 15.2], [4.68, 4.27, 16.4], [6.58, 7.35, 17.37], [4.72, 1.19, 18.57], [6.58, 4.25, 19.66], [4.7, 7.32, 20.67], [6.58, 1.17, 21.91], [10.34, 1.85, 2.01], [8.46, 8.05, 3.25], [10.34, 4.93, 4.36], [8.46, 1.88, 5.39], [10.34, 8.02, 6.52], [8.46, 4.94, 7.6], [10.32, 1.87, 8.72], [8.46, 8.01, 9.8], [10.32, 4.9, 10.87], [8.29, 1.62, 12.09], [10.37, 4.16, 13.19], [8.43, 7.3, 14.01], [10.32, 1.1, 15.36], [8.46, 4.28, 16.41], [10.33, 7.32, 17.39], [8.43, 1.19, 18.57], [10.34, 4.24, 19.66], [8.46, 7.32, 20.67], [10.33, 1.17, 21.91], [2.82, 8.72, 2.1], [2.82, 4.17, 2.22], [0.94, 1.13, 3.22], [0.94, 5.71, 3.27], [2.82, 2.62, 4.27], [2.82, 7.24, 4.35], [0.94, 8.78, 5.42], [0.94, 4.17, 5.44], [2.82, 1.11, 6.49], [2.82, 5.7, 6.53], [0.94, 2.62, 7.6], [0.94, 7.24, 7.6], [2.82, 8.78, 8.66], [2.82, 4.16, 8.72], [0.94, 1.11, 9.8], [0.94, 5.68, 9.75], [2.83, 7.25, 10.72], [0.94, 4.04, 11.8], [0.93, 8.47, 12.02], [2.82, 6.46, 13.01], [2.88, 1.83, 13.29], [0.92, 0.44, 14.21], [0.96, 5.01, 14.25], [2.84, 8.03, 15.21], [2.82, 3.44, 15.33], [0.94, 6.57, 16.29], [0.93, 1.93, 16.43], [2.82, 0.41, 17.52], [2.81, 5.01, 17.48], [0.94, 8.08, 18.5], [0.94, 3.48, 18.57], [2.82, 6.55, 19.59], [2.83, 1.95, 19.67], [0.94, 0.42, 20.73], [0.94, 5.03, 20.73], [2.82, 8.1, 21.71], [2.82, 3.57, 21.83], [6.58, 8.72, 2.09], [6.58, 4.18, 2.22], [4.7, 1.13, 3.21], [4.7, 5.71, 3.27], [6.58, 2.62, 4.27], [6.58, 7.25, 4.35], [4.7, 8.78, 5.42], [4.7, 4.17, 5.43], [6.58, 1.12, 6.5], [6.58, 5.71, 6.52], [4.7, 2.63, 7.58], [4.7, 7.25, 7.6], [6.58, 8.79, 8.66], [6.58, 4.18, 8.7], [4.72, 1.1, 9.81], [4.7, 5.68, 9.75], [6.58, 7.19, 10.71], [6.58, 2.57, 10.88], [4.72, 4.01, 11.86], [4.78, 8.46, 12.02], [6.58, 6.32, 13.02], [4.72, 0.41, 14.21], [4.71, 4.97, 14.25], [6.57, 8.09, 15.2], [6.58, 3.49, 15.37], [4.7, 6.57, 16.29], [4.69, 1.95, 16.4], [6.57, 0.45, 17.38], [6.57, 5.03, 17.47], [4.7, 8.09, 18.49], [4.7, 3.49, 18.56], [6.58, 6.56, 19.57], [6.58, 1.96, 19.68], [4.7, 0.43, 20.71], [4.7, 5.03, 20.73], [6.58, 8.1, 21.7], [6.58, 3.57, 21.83], [10.34, 8.72, 2.1], [10.34, 4.18, 2.22], [8.46, 1.13, 3.21], [8.46, 5.71, 3.27], [10.34, 2.62, 4.27], [10.34, 7.25, 4.35], [8.46, 8.78, 5.42], [8.46, 4.18, 5.43], [10.34, 1.12, 6.51], [10.34, 5.71, 6.52], [8.46, 2.63, 7.58], [8.46, 7.25, 7.6], [10.33, 8.78, 8.66], [10.34, 4.17, 8.69], [8.44, 1.09, 9.8], [8.46, 5.67, 9.75], [10.33, 7.2, 10.71], [10.28, 2.51, 10.9], [8.46, 3.98, 11.87], [8.37, 8.45, 12.02], [10.33, 6.48, 13.02], [10.24, 1.87, 13.3], [8.42, 0.42, 14.19], [8.45, 4.98, 14.25], [10.32, 8.03, 15.2], [10.33, 3.45, 15.34], [8.45, 6.58, 16.28], [8.44, 1.96, 16.4], [10.33, 0.41, 17.52], [10.35, 5.01, 17.48], [8.45, 8.09, 18.49], [8.45, 3.49, 18.57], [10.34, 6.55, 19.58], [10.32, 1.95, 19.67], [8.45, 0.43, 20.71], [8.46, 5.03, 20.73], [10.34, 8.09, 21.71], [10.34, 3.57, 21.83], [2.86, 2.52, 10.9]], "top_of_the_easiest_route_A": [[0.94, 4.94, 1.14], [0.94, 4.34, 22.95], [2.82, 7.7, 24.0], [4.7, 4.94, 1.14], [4.7, 4.34, 22.95], [6.58, 7.7, 24.0], [8.46, 4.94, 1.14], [8.46, 4.34, 22.95], [10.34, 7.7, 24.0], [0.94, 2.66, 0.97], [0.94, 7.25, 1.17], [0.94, 2.05, 22.77], [0.94, 6.71, 22.86], [2.82, 5.31, 23.99], [2.82, 0.88, 24.14], [4.7, 2.66, 0.97], [4.7, 7.25, 1.17], [4.7, 2.05, 22.77], [4.7, 6.71, 22.86], [6.58, 5.31, 23.99], [6.58, 0.88, 24.14], [8.46, 2.66, 0.97], [8.46, 7.25, 1.17], [8.46, 2.05, 22.77], [8.46, 6.71, 22.86], [10.34, 5.31, 23.99], [10.34, 0.88, 24.14], [2.82, 1.85, 2.0], [0.94, 8.06, 3.25], [2.82, 4.95, 4.35], [0.95, 1.89, 5.36], [2.81, 8.03, 6.53], [0.95, 4.99, 7.62], [2.81, 1.89, 8.66], [0.91, 8.11, 9.89], [2.88, 5.03, 10.91], [0.52, 1.09, 11.83], [3.0, 4.02, 13.18], [0.98, 7.18, 14.1], [2.72, 1.31, 15.06], [0.95, 4.24, 16.42], [2.83, 7.36, 17.36], [0.96, 1.17, 18.56], [2.82, 4.25, 19.66], [0.95, 7.31, 20.68], [2.82, 1.17, 21.91], [6.58, 1.85, 2.0], [4.7, 8.06, 3.25], [6.57, 4.94, 4.35], [4.69, 1.89, 5.37], [6.58, 8.03, 6.52], [4.7, 4.96, 7.61], [6.55, 1.88, 8.66], [4.72, 8.02, 9.8], [6.67, 4.88, 10.88], [4.83, 1.71, 12.1], [6.56, 4.08, 13.19], [4.7, 7.33, 14.02], [6.58, 1.06, 15.34], [4.73, 4.26, 16.42], [6.58, 7.29, 17.41], [4.66, 1.18, 18.54], [6.58, 4.23, 19.67], [4.7, 7.32, 20.67], [6.57, 1.17, 21.9], [10.34, 1.85, 2.0], [8.46, 8.05, 3.25], [10.34, 4.94, 4.35], [8.44, 1.89, 5.35], [10.34, 8.02, 6.53], [8.45, 4.98, 7.59], [10.31, 1.93, 8.56], [8.46, 8.09, 9.88], [10.28, 4.89, 10.88], [8.52, 1.3, 11.88], [10.49, 3.98, 13.16], [8.5, 7.18, 14.07], [10.3, 1.01, 15.37], [8.48, 4.18, 16.4], [10.34, 7.28, 17.44], [8.45, 1.16, 18.62], [10.34, 4.22, 19.68], [8.46, 7.31, 20.69], [10.34, 1.16, 21.91], [2.82, 8.72, 2.1], [2.82, 4.18, 2.21], [0.94, 1.14, 3.2], [0.94, 5.72, 3.27], [2.82, 2.63, 4.26], [2.82, 7.26, 4.36], [0.94, 8.79, 5.42], [0.94, 4.2, 5.43], [2.82, 1.13, 6.48], [2.82, 5.72, 6.52], [0.95, 2.68, 7.53], [0.94, 7.27, 7.66], [2.83, 8.8, 8.68], [2.82, 4.19, 8.74], [0.91, 1.16, 9.58], [0.95, 5.65, 9.8], [2.83, 7.24, 10.72], [1.54, 2.43, 13.2], [0.9, 8.1, 12.12], [2.86, 6.33, 13.02], [0.85, 0.28, 14.18], [1.04, 4.89, 14.21], [2.84, 8.11, 15.18], [2.85, 3.54, 15.41], [0.95, 6.52, 16.34], [0.9, 1.92, 16.4], [2.81, 0.45, 17.35], [2.83, 5.04, 17.49], [0.95, 8.07, 18.5], [0.94, 3.48, 18.58], [2.82, 6.56, 19.57], [2.82, 1.95, 19.67], [0.95, 0.42, 20.72], [0.94, 5.02, 20.73], [2.82, 8.09, 21.71], [2.82, 3.57, 21.83], [6.58, 8.72, 2.1], [6.58, 4.18, 2.21], [4.7, 1.14, 3.2], [4.7, 5.72, 3.27], [6.57, 2.63, 4.26], [6.58, 7.26, 4.35], [4.69, 8.79, 5.43], [4.69, 4.19, 5.44], [6.57, 1.13, 6.47], [6.57, 5.73, 6.51], [4.68, 2.65, 7.57], [4.7, 7.26, 7.6], [6.57, 8.8, 8.66], [6.58, 4.18, 8.67], [4.66, 1.13, 9.82], [4.73, 5.67, 9.76], [6.57, 7.18, 10.73], [6.6, 2.49, 10.83], [4.75, 4.01, 11.76], [4.7, 8.51, 12.01], [6.59, 6.4, 13.04], [6.75, 1.8, 13.26], [4.68, 0.46, 14.16], [4.75, 5.02, 14.27], [6.58, 7.98, 15.22], [6.6, 3.41, 15.35], [4.7, 6.57, 16.29], [4.68, 1.93, 16.36], [6.58, 0.39, 17.52], [6.62, 4.99, 17.48], [4.7, 8.08, 18.5], [4.7, 3.48, 18.57], [6.58, 6.54, 19.6], [6.56, 1.94, 19.67], [4.69, 0.42, 20.7], [4.7, 5.03, 20.73], [6.58, 8.09, 21.71], [6.58, 3.56, 21.83], [10.34, 8.72, 2.1], [10.34, 4.18, 2.21], [8.45, 1.14, 3.19], [8.46, 5.72, 3.27], [10.33, 2.63, 4.26], [10.34, 7.26, 4.36], [8.46, 8.79, 5.42], [8.46, 4.19, 5.42], [10.33, 1.12, 6.43], [10.34, 5.73, 6.51], [8.42, 2.68, 7.52], [8.46, 7.28, 7.63], [10.33, 8.81, 8.65], [10.34, 4.2, 8.67], [8.47, 1.14, 9.59], [8.47, 5.68, 9.74], [10.33, 7.15, 10.7], [10.36, 2.57, 10.78], [8.49, 3.75, 11.96], [8.49, 8.2, 12.12], [10.39, 6.3, 13.0], [10.22, 1.76, 13.29], [8.44, 0.29, 14.25], [8.52, 4.87, 14.24], [10.35, 7.92, 15.25], [10.36, 3.38, 15.36], [8.47, 6.49, 16.33], [8.45, 1.88, 16.45], [10.33, 0.37, 17.54], [10.34, 4.98, 17.49], [8.46, 8.06, 18.52], [8.46, 3.46, 18.58], [10.34, 6.53, 19.61], [10.35, 1.93, 19.68], [8.46, 0.41, 20.75], [8.46, 5.01, 20.74], [10.34, 8.09, 21.71], [10.34, 3.56, 21.84], [2.69, 2.55, 10.97]]}, "notes_on_the_results": {"doubts": ["For Al in place of Si, with one Si vacancy, in the perfect crystal: the final single point at its highest point in any direction is magnetic, which lowers it by 0.07 eV in r²SCAN, and it wasn't relaxed in that state."]}, "run_times": ["search for forms and paths on the learned potential PET-MAD, 2 runs (95 to 197 atoms): 27 to 13,235 s each on 16 vCPUs (AMD EPYC 9755).", "r²SCAN relaxations of forms, paths and saddles in the DFT code, 22 runs (95 to 197 atoms): 13 to 245 s each on one H100.", "force constants on the learned potential PET-MAD, from which DFT's optimiser starts, 17 runs (95 to 197 atoms): 38 to 684 s each on 8 vCPUs (AMD EPYC, AMD EPYC 9755).", "search for forms and paths on the learned potential PET-MAD, 18 runs (95 to 197 atoms): 1 to 2,745 s each on 8 vCPUs (AMD EPYC, AMD EPYC 9755, Intel Xeon).", "r²SCAN single point, with a search for lower electronic states, in the DFT code, 17 runs (95 to 198 atoms): 35 to 64 s each on one H100.", "PBEsol stresses of the perfect crystal, for its lattice, in the DFT code (3 atoms): 6 s on 16 vCPUs (AMD EPYC).", "PBEsol single point, with a search for lower electronic states, in the DFT code, 4 runs (197 atoms): 24 to 40 s each on one H100.", "RPBE stresses of the perfect crystal, for its lattice, in the DFT code (3 atoms): 6 s on 16 vCPUs (AMD EPYC).", "RPBE single point, with a search for lower electronic states, in the DFT code, 4 runs (197 atoms): 24 to 26 s each on one H100.", "PBEsol single point, with a search for lower electronic states, in the DFT code (198 atoms): 27 s on one H200.", "RPBE single point, with a search for lower electronic states, in the DFT code (198 atoms): 28 s on one H200.", "r²SCAN relaxations of forms, paths and saddles in the DFT code, 5 runs (95 atoms): 227 to 1,019 s each on 8 vCPUs (AMD EPYC, AMD EPYC 9755, Intel Xeon Platinum 8259CL).", "r²SCAN single point, with a search for lower electronic states, in the DFT code, 5 runs (95 to 96 atoms): 340 to 644 s each on 8 vCPUs (AMD EPYC, AMD EPYC 9755).", "r²SCAN single point, with a search for lower electronic states, in the DFT code, in which at least one calculation stopped for want of memory, 2 runs (95 atoms): 869 to 1,014 s each on 8 vCPUs (AMD EPYC 9755).", "PBEsol single point, with a search for lower electronic states, in the DFT code, 4 runs (95 to 96 atoms): 149 to 266 s each on 8 vCPUs (AMD EPYC, AMD EPYC 9755).", "RPBE single point, with a search for lower electronic states, in the DFT code, 4 runs (95 to 96 atoms): 137 to 357 s each on 8 vCPUs (AMD EPYC, AMD EPYC 9755)."]}